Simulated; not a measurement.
{"formula": "Na5Al(PO4)2F2", "space_group": "P-3", "property": "phonon spectrum", "method": {"name": "harmonic phonons by finite displacements in r²SCAN", "program": "The DFT code for the forces and phonopy 4.13 for the interpolation, with our own scripts for the force constants and sums", "known_error": "In our tests of r²SCAN on insulators without moments, the highest optical frequency at Γ, without any longitudinal shift, was typically 1.3% from the measured one (91 crystals) and the entropy at 298 K 1.2% (62), with nine in ten within about 6 and 4%, but one soft polar mode was 30% too low."}, "notes": ["The force constants are from frozen waves at 4 distinct wavevectors, on a superlattice that is at least 13 Å across.", "The LO–TO splitting is from Born charges and ε∞ found by perturbation theory with r²SCAN.", "The optical frequencies at Γ are without the shift of the longitudinal modes.", "The sums over the modes are given whether or not the crystal survives to each temperature, and leave out anharmonicity and thermal expansion.", "An instability between the calculated wavevectors could be missed, as could a weak one to a uniform strain.", "The Debye temperature is that of a Debye spectrum with the same mean frequency, and can lie far from the usual one, which rests on the sound waves.", "The dispersion's lines are in the reciprocal axes of the conventional cell, and run from Γ up to the wave that doubles the primitive cell. A point with * is interpolated, which is least sure for the lowest branches, and can make a real mode imaginary. At ζ = 0 the longitudinal modes have their shift for that direction. Only the lowest and the highest modes are listed, and … stands for the rest.", "The remaining notes are on the crystal's structure and ground state.", "The gap in r²SCAN is typically 20 to 30% too narrow, by our tests."], "structure": {"cell": {"a": 10.439, "c": 6.58}, "sites": [["Na", "1a", 0, 0, 0], ["Na", "1b", 0, 0, 0.5], ["Na", "2d", "1/3", "2/3", 0.0862], ["Na", "2d", "1/3", "2/3", 0.5249], ["Na", "3e", 0.5, 0, 0], ["Na", "6g", 0.1452, 0.3152, 0.2666], ["Al", "3f", 0.5, 0, 0.5], ["P", "6g", 0.1843, 0.3705, 0.75], ["O", "6g", 0.0787, 0.6498, 0.7018], ["O", "6g", 0.0975, 0.201, 0.7436], ["O", "6g", 0.1277, 0.4316, 0.5782], ["O", "6g", 0.1746, 0.4316, 0.9562], ["F", "6g", 0.1376, 0.6176, 0.3105]], "relaxed_in": "r²SCAN", "starting_structure": "a calculated one from the Materials Project"}, "values": {"has_imaginary_modes": false, "highest_frequency_cm-1": 1168, "optical_frequencies_at_gamma_cm-1": [80, 84, 84, 85, 85, 97, 104, 104, 108, 108, 109, 109, 119, 119, 128, 128, 128, 134, 136, 136, 140, 141, 141, 146, 150, 159, 162, 162, 166, 166, 167, 174, 174, 175, 179, 183, 183, 183, 183, 192, 194, 197, 197, 197, 202, 202, 206, 208, 208, 210, 210, 212, 212, 214, 219, 228, 228, 231, 231, 231, 232, 239, 242, 242, 243, 243, 244, 254, 254, 260, 260, 262, 268, 268, 269, 269, 272, 282, 282, 283, 283, 286, 286, 295, 309, 309, 316, 326, 326, 328, 329, 359, 359, 372, 390, 390, 395, 413, 413, 427, 427, 430, 440, 444, 444, 454, 455, 455, 457, 457, 457, 472, 489, 489, 547, 547, 553, 553, 559, 559, 568, 571, 576, 586, 586, 587, 606, 606, 612, 615, 615, 626, 647, 647, 649, 968, 977, 977, 989, 992, 992, 993, 1018, 1018, 1023, 1023, 1026, 1058, 1058, 1061, 1095, 1095, 1101, 1101, 1114, 1114, 1114, 1121, 1158], "highest_longitudinal_frequency_at_gamma_cm-1": 1168, "frequencies_at_zone_boundary_cm-1": {"M": [57, 64, 66, 72, 80, 85, 90, 90, 98, 103, 105, 109, 114, 115, 118, 124, 125, 128, 130, 130, 135, 139, 143, 144, 144, 149, 149, 150, 153, 158, 160, 161, 162, 164, 170, 172, 173, 174, 175, 179, 180, 183, 187, 190, 191, 197, 198, 199, 200, 203, 203, 209, 210, 213, 213, 217, 219, 224, 226, 227, 228, 231, 234, 234, 238, 239, 241, 243, 245, 246, 252, 255, 256, 260, 264, 267, 269, 269, 274, 280, 281, 283, 286, 288, 290, 295, 297, 298, 304, 314, 320, 325, 331, 342, 357, 364, 382, 394, 404, 408, 413, 415, 424, 427, 432, 441, 442, 448, 454, 455, 458, 460, 464, 465, 466, 475, 501, 544, 545, 554, 558, 562, 563, 572, 578, 581, 587, 590, 593, 599, 608, 614, 619, 624, 625, 642, 644, 647, 978, 980, 983, 988, 989, 992, 995, 996, 1021, 1025, 1043, 1043, 1050, 1053, 1081, 1098, 1100, 1101, 1108, 1111, 1117, 1125, 1138, 1159], "A": [68, 68, 70, 77, 77, 99, 99, 106, 108, 108, 117, 123, 124, 124, 125, 125, 128, 128, 129, 133, 133, 133, 141, 141, 144, 147, 153, 157, 157, 160, 163, 163, 169, 169, 170, 171, 175, 175, 177, 186, 186, 186, 190, 192, 194, 194, 202, 202, 204, 205, 205, 208, 212, 221, 221, 223, 224, 224, 225, 227, 227, 227, 231, 231, 233, 240, 240, 241, 241, 245, 246, 251, 251, 253, 253, 260, 260, 274, 277, 277, 282, 282, 283, 284, 293, 296, 296, 304, 304, 305, 326, 329, 329, 330, 358, 358, 370, 388, 388, 409, 416, 416, 422, 422, 436, 442, 442, 448, 449, 449, 463, 463, 464, 472, 480, 480, 490, 548, 548, 552, 552, 553, 553, 562, 577, 582, 582, 584, 597, 603, 603, 611, 614, 618, 618, 652, 652, 658, 969, 978, 978, 990, 990, 991, 993, 1018, 1018, 1022, 1022, 1024, 1054, 1054, 1087, 1087, 1098, 1113, 1113, 1118, 1118, 1123, 1136, 1167], "L": [70, 79, 84, 95, 96, 100, 103, 106, 106, 111, 116, 116, 118, 120, 122, 125, 131, 133, 133, 135, 136, 143, 145, 146, 150, 152, 154, 154, 158, 159, 160, 161, 168, 170, 172, 175, 179, 182, 183, 184, 184, 186, 186, 189, 191, 194, 196, 197, 199, 200, 207, 208, 212, 214, 216, 216, 217, 219, 220, 224, 227, 228, 228, 232, 233, 234, 237, 243, 244, 247, 247, 249, 254, 256, 258, 262, 265, 265, 270, 272, 279, 280, 281, 288, 292, 293, 296, 302, 309, 311, 322, 326, 330, 344, 358, 360, 386, 392, 398, 412, 416, 417, 422, 433, 434, 438, 439, 444, 453, 457, 460, 462, 467, 467, 468, 470, 481, 544, 545, 551, 555, 556, 559, 564, 574, 577, 581, 586, 587, 598, 602, 609, 617, 636, 637, 644, 645, 654, 976, 980, 981, 988, 988, 992, 993, 996, 1014, 1020, 1039, 1044, 1053, 1064, 1077, 1091, 1095, 1101, 1106, 1113, 1120, 1132, 1151, 1153]}, "dispersion_cm-1": {"(ζ, 0, 0)": {"ζ = 0": [0, 0, 0, 80, 84, 84, 85, 88, 97, 103, 104, 107, 109, 109, 110, 119, 119, 128, 128, 128, "…", 1101, 1114, 1114, 1114, 1121, 1142, 1158], "ζ = 1/4*": [33, 38, 62, 77, 83, 84, 86, 91, 95, 97, 103, 107, 109, 112, 115, "…", 1112, 1115, 1123, 1140, 1159], "ζ = 1/2": [57, 64, 66, 72, 80, 85, 90, 90, 98, 103, 105, 109, 114, 115, 118, "…", 1111, 1117, 1125, 1138, 1159]}, "(ζ, ζ, 0)": {"ζ = 0": [0, 0, 0, 80, 84, 84, 85, 88, 97, 103, 104, 107, 109, 109, 110, 119, 119, 128, 128, 128, "…", 1101, 1114, 1114, 1114, 1121, 1142, 1158], "ζ = 1/3*": [67, 67, 78, 78, 78, 84, 86, 89, 89, 97, 109, 109, 113, 115, 119, 119, 128, 128, 133, 135, 135, 142, 142, "…", 1101, 1109, 1109, 1116, 1132, 1132, 1159], "ζ = 1/2": [57, 64, 66, 72, 80, 85, 90, 90, 98, 103, 105, 109, 114, 115, 118, "…", 1111, 1117, 1125, 1138, 1159]}, "(0, 0, ζ)": {"ζ = 0": [0, 0, 0, 80, 84, 84, 85, 85, 97, 104, 104, 107, 107, 109, 109, 119, 119, 128, 128, 128, 134, 136, 136, 140, "…", 1095, 1095, 1101, 1101, 1114, 1114, 1114, 1158, 1168], "ζ = 1/4*": [46, 46, 71, 75, 75, 80, 100, 100, 102, 104, 104, 115, 117, 117, 118, 122, 122, 128, 128, 130, 137, 137, 137, "…", 1105, 1105, 1118, 1118, 1119, 1148, 1167], "ζ = 1/2": [68, 68, 70, 77, 77, 99, 99, 106, 108, 108, 117, 123, 124, 124, 125, 125, 128, 128, 129, 133, 133, 133, 141, 141, "…", 1113, 1113, 1118, 1118, 1123, 1136, 1167]}}, "density_of_states": {"bin_width_cm-1": 100, "percent_of_modes": [5, 25, 24, 7, 11, 8, 5, 0, 0, 5, 6, 4]}, "mean_frequency_cm-1": 409, "mean_frequency_by_element_cm-1": {"Na": 193, "Al": 433, "P": 652, "O": 505, "F": 309}, "debye_temperature_of_the_mean_frequency_K": 784, "widest_gap_cm-1": 304, "branch_groups": [{"branches": 117, "range_cm-1": [0, 503], "kinetic_energy_percent": {"Na": 38, "O": 37, "F": 14}}, {"branches": 21, "range_cm-1": [540, 664], "kinetic_energy_percent": {"O": 60, "P": 20, "Al": 13}}, {"branches": 24, "range_cm-1": [968, 1168], "kinetic_energy_percent": {"O": 69, "P": 30}}], "zero_point_energy_meV_per_atom": 76.0, "vibrational_free_energy_meV_per_atom": {"50 K": 76, "100 K": 75, "200 K": 65, "298 K": 49, "600 K": -35, "1000 K": -200}, "vibrational_entropy_J_per_K_mol_atoms": {"50 K": 1.0, "100 K": 4.6, "200 K": 12.6, "298 K": 19.2, "600 K": 33.5, "1000 K": 45.4}, "isochoric_heat_capacity_J_per_K_mol_atoms": {"50 K": 2.7, "100 K": 8.2, "200 K": 14.8, "298 K": 18.1, "600 K": 22.4, "1000 K": 23.9}, "isochoric_specific_heat_at_298_K_J_per_g_K": 0.882, "mean_on_site_force_constant_N_per_m": {"Na": 57, "Al": 338, "P": 1044, "O": 346, "F": 123}, "rms_displacement_along_one_axis_at_298_K_Å": {"Na": 0.115, "Al": 0.07, "P": 0.071, "O": 0.103, "F": 0.092}, "rms_displacement_along_one_axis_at_0_K_Å": {"Na": 0.066, "Al": 0.044, "P": 0.04, "O": 0.061, "F": 0.059}, "rms_displacement_by_axis_at_298_K_Å": {"Na": {"c": 0.115, "perpendicular to c": 0.115}, "Al": {"c": 0.071, "perpendicular to c": 0.07}, "P": {"c": 0.072, "perpendicular to c": 0.07}, "O": {"c": 0.1, "perpendicular to c": 0.105}, "F": {"c": 0.089, "perpendicular to c": 0.094}}}, "ground_state": {"method": "r²SCAN", "program": "dft", "energy_above_hull_meV_per_atom": 0, "magnetic_order": "none"}, "notes_on_the_results": {"notes": ["The zone's boundary is listed only where a wave doubles the cell. The softest mode there has 34% of its kinetic energy on O, 33% on Na, 15% on P and 12% on F, and moves the atoms mostly along c. Na moves furthest."]}, "run_times": {"this_property": ["r²SCAN single point, 255 runs: from 13 s (54 atoms, 24 k-points) to 1.9 min (108 atoms, 12 k-points) on 16 vCPUs, summing to 2.7 h.", "r²SCAN DFPT permittivity and Born charges with their ground state (54 atoms, 18 k-points, further k-points of its own for the field's response): 69 s on 16 vCPUs (Intel Xeon).", "phonopy, phonon spectrum and thermal properties from given force constants (54 atoms): 21 s on 4 vCPUs (AMD EPYC).", "phonopy, phonon density of states from given force constants (54 atoms): 8 s on 4 vCPUs (AMD EPYC).", "phonopy, phonon dispersion from given force constants (54 atoms): 2 s on 4 vCPUs (AMD EPYC).", "Together these used 44 vCPU-hours."]}}